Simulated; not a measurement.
{"formula": "Yb2MnS4", "space_group": "Fd-3m", "property": "surface energy and work function", "of": {"face": "(1 1 0)", "terminations": ["YbS1.5 (out of YbS2), with YbMnS2 at 1.92 Å beneath it as cut", "0.5 S (out of YbS2), with YbMnS2 at 1.89 Å beneath it as cut"]}, "method": {"name": "r²SCAN on a slab", "program": "dft", "known_error": "In our r²SCAN tests on four faces of Fe and Ni, work functions were 0.25 to 1.0 eV too low, and Fe's mean surface energy matched measurement; other magnets' are untested."}, "notes": ["The slab was started in the crystal's magnetic order, and no other was tried at the face.", "Its f electrons can settle in other orbitals than the crystal's, which isn't checked directly. In our tests that moved a metal's surface energy by about 0.1 J/m², and made an oxide's far too high.", "The surface stress is rough: in our test on one face of a metal, it went from 0.8 to 1.9 N/m with the mesh and the thickness.", "The moments are sizes, for each element's outermost atoms, however deep those lie. Each is within a sphere whose radius is about 0.4 of its atom's shortest bond, so a change in that bond at the face changes the value by that alone.", "The cut shares one plane's atoms unevenly between the two sides, and a face that ends in a whole plane can have very different values.", "The slab's two sides differ, so its energy and stress are their means, and any pair of numbers is in the order of the terminations.", "The slab is bare and stoichiometric. A learned potential (PET-OMat) chose its cut and starting positions, from which r²SCAN relaxed it, with its middle held. A reconstruction may have been missed, and no other thickness was tried.", "The values leave out spin–orbit coupling.", "The remaining notes are on the crystal's structure and ground state.", "r²SCAN binds trivalent Yb too weakly, by about 0.6 eV for each Yb atom beyond its usual error, and divalent YbCl₂ by 0.4, in our tests against measurement. It also puts Yb's filled 4f levels too high, which narrows the gap of a compound of divalent Yb or closes it.", "r²SCAN can give a metal moments that are too large, or that the real one lacks, and can choose the wrong order."], "caution": "Some of these results are doubtful; see the notes after them.", "values": {"mean_surface_energy_J_per_m2": 0.81, "work_function_eV": [5.03, 6.32], "mean_tensile_surface_stress_averaged_over_directions_N_per_m": 0.4, "outer_atoms_move_out_from_slab_middle_A": [{"S": 0.01, "Yb": -0.29}, {"S": -0.1}], "moment_within_spheres_of_topmost_atoms_μB": [{"Yb": 0.54, "Mn": 4.11}, {"Yb": 0.68, "Mn": 3.9}], "their_moment_within_spheres_in_the_crystal_μB": [{"Yb": 0.71, "Mn": 4.18}, {"Yb": 0.71, "Mn": 4.18}]}, "structure": {"origin_choice": 2, "cell": {"a": 10.935}, "sites": [["Yb", "16c", 0, 0, 0], ["Mn", "8b", 0.375, 0.375, 0.375], ["S", "32e", 0.2469, 0.2469, 0.2469]], "relaxed_in": "r²SCAN", "starting_structure": "a calculated one from the Materials Project", "slab": {"atoms": 42, "thickness_A": 11.6, "surface_cell": {"a": 7.73, "b": 10.93, "gamma": 89.8}}}, "ground_state": {"method": "r²SCAN", "program": "dft", "energy_above_hull_meV_per_atom": 54, "magnetic_order": "ferrimagnetic"}, "notes_on_the_results": {"notes": ["Relaxing moves Mn atoms by up to 1.4 Å, so the values are of a face that has rearranged, and may no longer end as it was cut.", "The final run, on a finer mesh than the relaxation's, leaves forces of up to 0.09 eV/Å, so the moves are rough.", "The cut breaks 8.3 Yb–S (2.70 Å) and 3.5 Mn–S (2.42 to 2.43 Å) bonds per nm², for the two new faces together.", "Another cut of this face gives 0.68 J/m², as the mean of its two sides.", "The remaining notes are on the crystal's structure and ground state.", "In its magnetic order, a distortion strains the crystal by up to 0.3%, which is averaged out in the structure that is given.", "With an open 4f shell on Yb, the crystal may really have a gap: in our tests r²SCAN left none in NaYbS₂, to which HSE06 gave 2.2 eV."]}, "run_times": {"this_property": ["The learned potential PET-OMat, first guess at the structure, which DFT may not use (14 atoms): 11 s on 4 vCPUs (AMD EPYC).", "The learned potential PET-OMat, screening and relaxations of candidate slabs, 3 runs (at most 96 atoms): from 80 s (1 face) to 2.4 min (8 faces) on 16 vCPUs, summing to 5.7 min.", "r²SCAN relaxation in a fixed cell, 4 runs (spin-polarised, cell with vacuum): from 13 min (56 atoms, 15 k-points, 13 steps) to 21 min (42 atoms, 20 k-points, 19 steps) on 16 vCPUs (AMD EPYC), summing to 63 min.", "r²SCAN single point, 7 runs (spin-polarised): from 4.5 min (42 atoms, 35 k-points, cell with vacuum) to 20 min (28 atoms, 385 k-points) on 16 vCPUs, summing to 69 min.", "Together these used 37 vCPU-hours.", "These runs were for 4 cuts of its faces together."]}}